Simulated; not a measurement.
{"formula": "HgAlTeI", "space_group": "P3m1", "property": "electric field gradients and quadrupole couplings", "method": {"name": "r²SCAN+rVV10", "program": "dft", "known_error": "These runs use's own PAW data, which differ from the ground state's."}, "notes": ["The gradients are for atoms at rest. Vzz is the tensor's principal value of largest size. A coupling is the size of eQVzz/h, for the isotope's tabulated quadrupole moment Q (Stone, IAEA, INDC(NDS)-0833, 2021).", "Spin–orbit coupling is left out, which can move the gradients at and beside Hg, Te and I. In our tests it moved some heavy elements' by next to nothing, and Bi's in Bi₂Se₃ by over half.", "We haven't compared a gradient at Hg with measurement, so the known error doesn't cover it.", "The remaining notes are on the crystal's structure and ground state.", "The gap in r²SCAN+rVV10 is typically 20 to 30% too narrow, by our tests.", "With spin–orbit coupling a gap in r²SCAN+rVV10 is usually too narrow, so it needn't be nearer the real one than the gap without."], "caution": "The crystal's structure or ground state is in some doubt; see the notes after the results.", "structure": {"cell": {"a": 4.113, "c": 9.678}, "sites": [["Hg", "1a", 0, 0, 0], ["Al", "1b", "1/3", "2/3", 0.4424], ["Te", "1c", "2/3", "1/3", 0.3167], ["I", "1b", "1/3", "2/3", 0.6981]], "relaxed_in": "r²SCAN+rVV10", "starting_structure": "a calculated one from the Alexandria database"}, "values": {"sites": {"Hg": {"Vzz_1e21_V_per_m2": -2.1, "asymmetry": 0.0, "Vzz_axis": "along c", "isotope": "201Hg", "quadrupole_coupling_size_MHz": 19.6, "highest_NQR_line_MHz": 9.81}, "Al": {"Vzz_1e21_V_per_m2": -1.61, "asymmetry": 0.0, "isotope": "27Al", "quadrupole_coupling_size_MHz": 5.69, "highest_NQR_line_MHz": 1.71}, "Te": {"Vzz_1e21_V_per_m2": -17.6, "asymmetry": 0.0}, "I": {"Vzz_1e21_V_per_m2": 56.8, "asymmetry": 0.0, "isotope": "127I", "quadrupole_coupling_size_MHz": 945, "highest_NQR_line_MHz": 284}}}, "ground_state": {"method": "r²SCAN+rVV10", "program": "dft", "energy_above_hull_meV_per_atom": 82, "magnetic_order": "none"}, "notes_on_the_results": {"notes": ["The remaining notes are on the crystal's structure and ground state.", "The crystal's relaxation moved far from the starting structure.", "The crystal's relaxation began in space group Cm with 4 atoms in the primitive cell, and ended within 0.03 Å of the higher symmetry of space group P3m1."]}, "run_times": {"this_property": ["r²SCAN+rVV10 single point with electric field gradients (4 atoms, 243 k-points): 28 s on 4 vCPUs (Intel Xeon)."]}}